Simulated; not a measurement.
{"formula": "Zn3FeO4", "space_group": "Amm2", "property": "relaxed structure and formation energy", "method": {"name": "r²SCAN+U (U = 2.5 eV on Fe)", "program": "dft", "known_error": "On oxides and halides with a U in our tests, it missed measured formation enthalpies by 0.03 eV per atom and volumes by 1% on average. Its competing phases and elements may have used any of our builds. Put on one zero, their energies agreed within 0.13 meV per atom in nine of ten, but about one magnetic run in fifty ended in another state."}, "notes": ["A learned potential took the relaxation's first steps, and DFT finished it. No distortion of lower symmetry was looked for, except any that an order of spins or orbitals brings, so the crystal may be unstable against one.", "The hull is built from a list of measured and predicted phases of these elements, in the same method. Most of those were relaxed by a learned potential and then loosely by DFT, which in a few left the potential's cell as it was.", "The energies of the metals with a U, and of O₂, F₂ and Cl₂, each have a shift that is fitted to measured formation enthalpies.", "A label such as Zn1 counts that element's sites, in the structure's order.", "The formation energy is relative to hcp Zn, Fe's fitted energy and O₂'s fitted energy.", "Our list of phases has no other structure of this formula, so none was compared.", "r²SCAN+U can choose the wrong magnetic order, or give one to a crystal that really has none."], "caution": "Some of these results are doubtful; see the notes after them.", "values": {"formation_energy_eV_per_atom": -1.608, "energy_above_hull_meV_per_atom": 35, "band_gap_eV": 0.0, "states_at_fermi_level_per_eV_per_atom": 0.03, "unenhanced_sommerfeld_coefficient_mJ_per_K2_per_mol_of_atoms": 0.06, "density_g_per_cm3": 5.47, "volume_Å3_per_atom": 11.98, "magnetic_order": "antiferromagnetic", "kind_of_order_is_decided_in_this_method": true, "net_moment_μB_per_formula_unit": 0.0, "dimensions_of_bonding": 3, "is_polar": true, "nearest_neighbours_Å": {"Zn–O": 1.96, "Fe–O": 2.0}, "neighbours": {"Zn1": "4 O at 1.98 Å [ZnO₄ tetrahedron]", "Zn2": "4 O (1 at 1.96, 2 at 1.97 and 1 at 1.98 Å) [ZnO₄ tetrahedron]", "Fe": "4 O (2 at 2.00 and 2 at 2.02 Å) [FeO₄ tetrahedron, angles 104 to 112°]", "O1": "2 Zn at 1.96 Å and 2 Fe at 2.00 Å", "O2": "4 Zn at 1.98 Å", "O3": "3 Zn (2 at 1.97 and 1 at 1.98 Å) and 1 Fe at 2.02 Å"}, "shortest_distances_of_other_pairs_Å": {"Zn–Zn": 3.15, "Fe–Fe": 3.19, "Zn–Fe": 3.2}, "lowest_mixture_of_other_formulas": [{"formula": "ZnO", "space_group": "P6_3mc", "share_of_atoms": 0.75, "formation_energy_eV_per_atom": -1.71, "structure_is_from": "the Materials Project"}, {"formula": "Fe3O4", "space_group": "Imma", "share_of_atoms": 0.219, "formation_energy_eV_per_atom": -1.65, "structure_is_from": "the Materials Project"}, {"formula": "Fe", "share_of_atoms": 0.031}], "energy_above_that_mixture_meV_per_atom": 35}, "structure": {"cell": {"a": 3.194, "b": 6.396, "c": 9.383}, "sites": [["Zn", "2a", 0, 0, 0], ["Zn", "4e", 0.5, 0.2541, 0.246], ["Fe", "2a", 0, 0, 0.4916], ["O", "2b", 0.5, 0, 0.3626], ["O", "2b", 0.5, 0, 0.8745], ["O", "4d", 0, 0.251, 0.1234]], "relaxed_in": "r²SCAN+U (U = 2.5 eV on Fe)", "before_relaxation": {"source": "a calculated one from the Alexandria database", "space_group": "Amm2", "cell": {"a": 3.304, "b": 6.672, "c": 9.141}, "sites": [["Zn", "2a", 0, 0, 0], ["Zn", "4e", 0.5, 0.242, 0.2571], ["Fe", "2a", 0, 0, 0.5178], ["O", "2b", 0.5, 0, 0.3835], ["O", "2b", 0.5, 0, 0.8738], ["O", "4d", 0, 0.2405, 0.1306]]}}, "notes_on_the_results": {"notes": ["The states at the Fermi level are averaged over about 0.1 eV. Its bands overlap so little that this average may be what gives it most of them, so they and the Sommerfeld coefficient are only rough.", "Through its 4 O, Zn1 shares corners with 10 Zn (Zn–O–Zn 107 to 111°) and 2 Fe. Through its 4 O, Zn2 shares corners with 8 Zn (Zn–O–Zn 105 to 112°) and 4 Fe. Through its 4 O, Fe shares corners with 10 Zn and 2 Fe (Fe–O–Fe 106°).", "The lowest calculated mixture of competing phases rests on the fitted energy of Fe, with which that metal's compounds are usually off by 0.1 eV for each of its atoms, and seldom by over 0.3. Alloys and other metal-rich compounds of Fe are left out in r²SCAN+U, and one of them might lower the mixture.", "Occupations of the d shells' natural orbitals, out of 1 for each spin, with U = 2.5 eV on Fe: Fe, majority 1.00 × 2, 0.99 × 3 and minority 0.99, 0.10 × 2, 0.07, 0.05.", "The electrons with a U may settle in several states, and this is the lowest that a search found in this cell.", "Any gap is under 0.05 eV, as the valence and conduction bands touch or nearly do.", "The crystal comes out as a metal with its U, which suits insulators: a U favours moments, and an order of charges or orbitals that would open a gap can be missed."]}, "run_times": {"relaxation_and_ground_state": ["The learned potential PET-OMat, first guess at the structure, which DFT may not use (8 atoms): 10 s on 4 vCPUs (AMD EPYC).", "r²SCAN+U single point, 2 runs (8 atoms, 96 k-points, spin-polarised): 29 to 33 s each on 4 vCPUs (Intel Xeon).", "r²SCAN+U search for the lowest filling of the orbitals, 2 runs (spin-polarised, light settings): 19 s (16 atoms, 3×3×3 k-mesh) and 88 s (8 atoms, 45 k-points) on 4 vCPUs (Intel Xeon).", "r²SCAN+U single point, 13 runs: from 9 s (8 atoms, 180 k-points, light settings) to 22 s (16 atoms, 5×5×5 k-mesh, spin-polarised, light settings) on 4 vCPUs (Intel Xeon), summing to 3.3 min.", "r²SCAN+U single point, 5 runs (spin-polarised): from 14 s (16 atoms, 128 k-points, light settings) to 28 s (8 atoms, 960 k-points) on 16 vCPUs (Intel Xeon), summing to 1.9 min.", "r²SCAN+U relaxation, 2 runs (spin-polarised): 31 s (8 atoms, 384 k-points, 6 steps) and 36 s (16 atoms, 192 k-points, 5 steps) on 16 vCPUs (Intel Xeon).", "r²SCAN+U single point with band energies, 3 runs (16 atoms, 480 k-points, spin-polarised): from 37 s (bands at 17 k-points) to 3.0 min (bands at 653 k-points) on 16 vCPUs (Intel Xeon), summing to 4.6 min.", "Together these used 2.4 vCPU-hours."]}}